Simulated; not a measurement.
{"formula": "Cs3Pm2HoS6", "space_group": "C2/m", "property": "electric field gradients and quadrupole couplings", "method": {"name": "r²SCAN+rVV10", "program": "our DFT code", "known_error": "In our tests on 74 crystals, 83 quadrupole couplings of various elements lay typically 10% from the measured ones, and within 25% four times in five, though small ones can be far off."}, "notes": ["The gradients are for atoms at rest. Vzz is the tensor's principal value of largest size. A coupling is the size of eQVzz/h, for the isotope's tabulated quadrupole moment Q (Stone, IAEA, INDC(NDS)-0833, 2021). A site's number counts its element's sites in the structure's order.", "Any hyperfine field from the 4f moments of Pm and Ho is left out.", "The remaining notes are on the crystal's structure and ground state.", "Pm and Ho are calculated as trivalent, with their 4f electrons held in the core, so those moments and levels are left out. Their PAW files are pslibrary's, regenerated with an added f projector that was set by agreement with VASP.", "The gap in r²SCAN+rVV10 is usually too narrow, but the 4f levels that are left out, above all Pr's and Tb's, can really lie inside a wide gap, and make the real one narrower still."], "structure": {"cell": {"a": 7.149, "b": 12.384, "c": 8.385, "beta": 106.51}, "sites": [["Cs", "2a", 0, 0, 0], ["Cs", "4g", 0, 0.3318, 0], ["Pm", "4h", 0, 0.1666, 0.5], ["Ho", "2d", 0, 0.5, 0.5], ["S", "4i", 0.2371, 0, 0.6861], ["S", "8j", 0.2243, 0.3375, 0.6853]], "relaxed_in": "r²SCAN+rVV10", "starting_structure": "a calculated one from the Alexandria database"}, "values": {"sites": {"Cs1": {"Vzz_1e21_V_per_m2": -16.7, "asymmetry": 0.01, "isotope": "133Cs", "quadrupole_coupling_size_MHz": 1.39, "highest_NQR_line_MHz": 0.297}, "Cs2": {"Vzz_1e21_V_per_m2": -16.6, "asymmetry": 0.01, "isotope": "133Cs", "quadrupole_coupling_size_MHz": 1.38, "highest_NQR_line_MHz": 0.296}, "Pm": {"Vzz_1e21_V_per_m2": null}, "Ho": {"Vzz_1e21_V_per_m2": null}, "S1": {"Vzz_1e21_V_per_m2": 0.38, "asymmetry": 0.12, "Vzz_axis": "towards a neighbouring Ho", "isotope": "33S", "quadrupole_coupling_size_MHz": 0.641, "highest_NQR_line_MHz": 0.321}, "S2": {"Vzz_1e21_V_per_m2": 0.38, "asymmetry": 0.27, "Vzz_axis": "towards a neighbouring Ho", "isotope": "33S", "quadrupole_coupling_size_MHz": 0.64, "highest_NQR_line_MHz": 0.324}}}, "ground_state": {"method": "r²SCAN+rVV10", "program": "our DFT code", "energy_above_hull_meV_per_atom": 5, "magnetic_order_without_4f_moments": "none"}, "notes_on_the_results": {"notes": ["In 10²¹ V/m², Vzz comes out as +5.47 (asymmetry 0.03) at Pm and +3.65 (asymmetry 0.07) at Ho. That isn't given as a value, since the 4f electrons are frozen as a round shell, which leaves out their own gradient.", "By Löwdin's projections, S1's p orbital along the axis of Vzz holds 1.60 electrons, and the two across it 1.60 each on average; S2's p orbital along the axis of Vzz holds 1.60 electrons, and the two across it 1.60 each on average. These counts move charge from anions to cations, so they compare only between sites with like neighbours, and to about 0.03 electron. In our tests an imbalance of under 0.2 electron followed the gradient poorly."]}, "run_times": {"this_property": ["Our DFT code, r²SCAN+rVV10 single point with electric field gradients (12 atoms, 108 k-points): 34 s on 16 vCPUs (Intel Xeon).", "Our DFT code, r²SCAN+rVV10 single point (12 atoms, 108 k-points): 13 s on 16 vCPUs (Intel Xeon).", "Together these used 13 vCPU-minutes."]}}